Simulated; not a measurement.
{"formula": "Li2CaTa2O7", "space_group": "Pnma", "property": "spin–orbit splittings at the band edges", "method": {"name": "r²SCAN with spin–orbit coupling", "program": "dft", "known_error": "In our tests on 11 semiconductors with no atom heavier than tellurium, r²SCAN's split-off energies were typically 5% under the measured ones (in Carrier and Wei, arXiv:cond-mat/0403409), while its gaps are usually too narrow, and its spin splittings have had only one test against measurement (Sakano et al., arXiv:1205.3005)."}, "notes": ["The bands, and so the gap, were made self-consistent with spin–orbit coupling, with no atom moved.", "The crystal has an inversion, which with time reversal keeps every level twofold, so no band's spins are split.", "Coordinates of k are in the reciprocal axes of the conventional cell.", "The remaining notes are on the crystal's structure and ground state.", "In a wide-gap oxide of Ti, V, Nb, Ta, Mo or W, the gap in r²SCAN is typically 0 to 15% below the measured edge of absorption, by our tests."], "values": {"r²SCAN_gap_without_the_coupling_eV": 3.51, "r²SCAN_gap_with_the_coupling_eV": 3.48, "valence_top_at": "near k = (0, 0, 0.12)", "conduction_bottom_at": "Γ", "valence_spin_splitting_meV": 0, "valence_spin_splitting_coefficient_α_eV_Å": 0, "conduction_spin_splitting_meV": 0, "conduction_spin_splitting_coefficient_α_eV_Å": 0}, "structure": {"cell": {"a": 5.516, "b": 18.186, "c": 5.446}, "sites": [["Li", "8d", 0.0101, 0.0122, 0.2478], ["Ca", "4c", 0.2044, 0.25, 0.9985], ["Ta", "8d", 0.2399, 0.1375, 0.5013], ["O", "4c", 0.2713, 0.25, 0.4204], ["O", "8d", 0.0309, 0.665, 0.2824], ["O", "8d", 0.0423, 0.1311, 0.2073], ["O", "8d", 0.2425, 0.0361, 0.5496]], "relaxed_in": "r²SCAN", "starting_structure": "a calculated one from the Materials Project"}, "ground_state": {"method": "r²SCAN", "program": "dft", "energy_above_hull_meV_per_atom": 0, "magnetic_order": "none"}, "notes_on_the_results": {"notes": ["Without the coupling, neither edge is a threefold level that lies clear of the other bands, so no split-off energy is given."]}, "run_times": {"this_property": ["r²SCAN+SOC single point with band energies (48 atoms, 18 k-points, with a search for the band edges over many further k-points): 48 s on 16 vCPUs (AMD EPYC)."]}}